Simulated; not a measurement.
{"formula": "La2WO6", "space_group": "P2_12_12_1", "property": "spin–orbit splittings at the band edges", "method": {"name": "r²SCAN with spin–orbit coupling", "program": "dft", "known_error": "In our tests on 11 semiconductors with no atom heavier than tellurium, r²SCAN's split-off energies were typically 5% under the measured ones (in Carrier and Wei, arXiv:cond-mat/0403409), while its gaps are usually too narrow, and its spin splittings have had only one test against measurement (Sakano et al., arXiv:1205.3005)."}, "notes": ["The bands, and so the gap, were made self-consistent with spin–orbit coupling, with no atom moved.", "The remaining notes are on the crystal's structure and ground state.", "A crystal with this formula and space group has been made, but this one began from another, predicted structure, and needn't have the same arrangement of atoms.", "In a wide-gap oxide of Ti, V, Nb, Ta, Mo or W, the gap in r²SCAN is typically 0 to 15% below the measured edge of absorption, by our tests."], "caution": "The crystal's structure or ground state is in some doubt; see the notes after the results.", "structure": {"cell": {"a": 5.468, "b": 9.042, "c": 21.733}, "sites": [["La", "4a", 0.0032, 0.239, 0.2993], ["La", "4a", 0.0362, 0.7493, 0.9326], ["La", "4a", 0.0326, 0.0865, 0.0653], ["La", "4a", 0.071, 0.113, 0.8357], ["W", "4a", 0.0108, 0.4876, 0.8123], ["W", "4a", 0.0574, 0.482, 0.0576], ["O", "4a", 0.1036, 0.823, 0.4032], ["O", "4a", 0.124, 0.843, 0.6345], ["O", "4a", 0.1691, 0.628, 0.7573], ["O", "4a", 0.18, 0.1016, 0.3808], ["O", "4a", 0.2067, 0.1274, 0.6419], ["O", "4a", 0.1894, 0.0434, 0.4976], ["O", "4a", 0.2136, 0.3363, 0.7815], ["O", "4a", 0.2297, 0.3327, 0.0199], ["O", "4a", 0.2415, 0.982, 0.7477], ["O", "4a", 0.2661, 0.6122, 0.0047], ["O", "4a", 0.2295, 0.454, 0.6199], ["O", "4a", 0.2595, 0.5589, 0.8702]], "relaxed_in": "r²SCAN", "starting_structure": "a calculated one from the Alexandria database"}, "values": {"r²SCAN_gap_without_the_coupling_eV": 3.66, "r²SCAN_gap_with_the_coupling_eV": 3.6, "valence_top_at": "Γ", "conduction_bottom_at": "Γ", "valence_spin_splitting_meV": 0, "valence_spin_splitting_coefficient_α_eV_Å": 0.05, "conduction_spin_splitting_meV": 0, "conduction_spin_splitting_coefficient_α_eV_Å": "under 0.05"}, "ground_state": {"method": "r²SCAN", "program": "dft", "energy_above_hull_meV_per_atom": 16, "magnetic_order": "none"}, "notes_on_the_results": {"notes": ["Without the coupling, neither edge is a threefold level that lies clear of the other bands, so no split-off energy is given.", "Spins at the valence edge: the band's two branches lie within 1 meV of each other. Near Γ they part by 2αk, with a linear coefficient α of 0.05 eV Å along [0 1 0], under 0.05 along [1 0 0], and next to nothing at right angles to both. The spins turn the opposite way to k as k goes round the point, in Dresselhaus's pattern. Their component along any one axis makes up at most 74% of their squared length, with each direction of k weighted by its splitting squared. But the spin–orbit field that splits the branches keeps less to one axis than the spins do, since they follow it more fully along some axes than along others. The field's share, which is the largest α² over the sum of α² along α's three principal axes, is 62%, and counts as the overall share. Rashba's pattern makes up 0% of the spins' squared length, with the same weights.", "Spins at the conduction edge: the band's two branches lie within 1 meV of each other. Near Γ they have no splitting that is linear in k, or one with a coefficient under 0.05 eV Å. The fit gives about 0.046, which is too small to be resolved here.", "The remaining notes are on the crystal's structure and ground state.", "The crystal lies 16 meV per atom above another structure of this formula, one from the Materials Project in space group P2_12_12_1 too but with its atoms arranged differently."]}, "run_times": {"this_property": ["r²SCAN+SOC single point with band energies (72 atoms, 12 k-points, with a search for the band edges over many further k-points): 30 min on 16 vCPUs (Intel Xeon)."]}}